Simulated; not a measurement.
{"formula": "InNF", "space_group": "C2/m", "property": "band gap", "method": {"name": "HSE06, without phonons or spin–orbit coupling, but for the values that name the coupling", "program": "dft", "known_error": "In our tests on 150 semiconductors to which it gave 1 to 4 eV, HSE06 missed the measured gap by 0.3 eV on average, and was up to about 1 eV too narrow in ionic ones."}, "notes": ["Coordinates of k are in the reciprocal axes of the conventional cell."], "structure": {"cell": {"a": 5.282, "b": 4.841, "c": 9.997, "beta": 102.45}, "sites": [["In", "4i", 0.1299, 0, 0.3362], ["N", "4g", 0, 0.3869, 0], ["F", "4i", 0.2563, 0, 0.5692]], "relaxed_in": "r²SCAN+rVV10", "starting_structure": "a calculated one from the Alexandria database"}, "values": {"band_gap_eV": 2.22, "gap_type": "indirect", "valence_top_at": "zone-boundary point k = (1, 0, 0)", "conduction_bottom_at": "zone-boundary point k = (0.5, 0.5, 0)", "least_direct_gap_eV": 3.23, "least_direct_gap_at": "zone-boundary point k = (1, 0, 0)", "band_gap_with_spin_orbit_eV": 2.21}, "ground_state": {"method": "r²SCAN+rVV10", "program": "dft", "energy_above_hull_meV_per_atom": 143, "band_gap_eV": 1.86, "magnetic_order": "none"}, "notes_on_the_results": {"notes": ["The gap with spin–orbit coupling is HSE06's, less the 0.01 eV that the coupling takes from the gap in r²SCAN on this structure."]}, "run_times": {"this_property": ["HSE06 single point with band energies (6 atoms, 98 k-points, bands at 5 k-points): 12 s on 16 vCPUs (AMD EPYC).", "r²SCAN single point, 2 runs (6 atoms): 4 s (98 k-points) and 7 s (288 k-points) on 4 vCPUs (AMD EPYC).", "r²SCAN single point with band energies, 2 runs (6 atoms, 98 k-points): 4 s (bands at 39 k-points) and 8 s (bands at 169 k-points) on 4 vCPUs (AMD EPYC).", "r²SCAN+SOC single point with band energies (6 atoms, 98 k-points, with a search for the band edges over many further k-points): 6 s on 16 vCPUs (AMD EPYC).", "Together these used 6.3 vCPU-minutes.", "Of these, the runs added for a study of the band edges with spin–orbit coupling (methods run: r²SCAN, r²SCAN+SOC) used 3.1 vCPU-minutes.", "A calculation may also rest on runs that weren't added for it."]}}